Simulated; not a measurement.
{"formula": "CdO", "space_group": "P3m1", "property": "Seebeck coefficient against doping and temperature", "of": {"carriers": "electrons"}, "method": {"name": "Boltzmann equation at a constant relaxation time, on HSE06's bands with spin–orbit coupling", "program": "The DFT code and BoltzTraP2 26.3.1", "known_error": "In our tests on five undoped semimetals at 300 K, it had the wrong sign in two, and missed the measured coefficients by 8 to 79 μV/K, while it gave another, Fe₂VAl, a false gap of about 1 eV. In later tests with the DFT code on ScAs and WSi₂, whose bands overlap by over 1 eV, it had the right signs, and missed their small coefficients by up to 7 μV/K. In our tests on 16 doped crystals with gaps under 1 eV in r²SCAN, it missed 66 measured coefficients by 20 μV/K in the median, and nine in ten by under 70. Our tests had bands that were fitted to HSE06's levels at fewer k-points. Our checks add no k-points between the lines that a note describes, so a value can occasionally be off by several times what they show, above all where many bands cross near an edge, as in a supercell."}, "notes": ["Each mass is that of one parabolic band with as many electrons and the same conductivity or Seebeck coefficient.", "The values without an axis are for grains of all orientations side by side.", "While one sign of carrier conducts, the coefficient depends on how the relaxation time changes with energy, and not on its length. The second set of values has scattering in proportion to the density of states, which in doped crystals missed measurements by more, nearly always falling short, and sometimes had the wrong sign.", "The highest power factor is sought among the dopings of 10¹⁷ to 10²¹ per cm³ that give the coefficient the carriers' own sign, and leave the Fermi level within 0.5 eV of the gap.", "Doping only moves the Fermi level in the static crystal's bands, which is crude at 10²¹ per cm³. Phonon drag and polarons are left out, and whether the crystal can be so doped or so heated isn't calculated.", "The remaining notes are on the crystal's structure and ground state.", "The gap of an oxide of Zn, Cd, In or tetravalent Sn in r²SCAN is often half the real one."], "caution": "Some of these results are doubtful; see the notes after them.", "values": {"net_doping_per_cm3": [1e+18, 1e+19, 1e+20, 1e+21], "seebeck_coefficient_microvolt_per_K": {"300 K": [-262, -100, -29, null], "600 K": [-355, -172, -55, null], "900 K": [-410, -223, -80, null]}, "seebeck_coefficient_with_scattering_by_density_of_states_microvolt_per_K": {"300 K": [-213, -63, -12, null], "600 K": [-298, -120, -22, null], "900 K": [-350, -164, -35, null]}, "seebeck_coefficient_by_axis_microvolt_per_K": {"a": {"300 K": [-262, -100, -29, null], "600 K": [-354, -172, -56, null], "900 K": [-410, -223, -83, null]}, "c": {"300 K": [-262, -101, -31, null], "600 K": [-355, -173, -52, null], "900 K": [-410, -222, -73, null]}}, "conductivity_over_relaxation_time_1e18_per_ohm_m_s": {"300 K": [0.16, 1.5, 11, null], "600 K": [0.15, 1.4, 11, null], "900 K": [0.14, 1.3, 11, null]}, "conductivity_over_relaxation_time_by_axis_1e18_per_ohm_m_s": {"a": {"300 K": [0.17, 1.5, 11, null], "600 K": [0.15, 1.4, 11, null], "900 K": [0.14, 1.3, 11, null]}, "c": {"300 K": [0.16, 1.5, 11, null], "600 K": [0.14, 1.4, 11, null], "900 K": [0.13, 1.3, 10, null]}}, "undoped_seebeck_coefficient_microvolt_per_K": {"600 K": -746, "900 K": -494}, "undoped_seebeck_coefficient_with_scattering_by_density_of_states_microvolt_per_K": {"600 K": -850, "900 K": -553}, "undoped_seebeck_coefficient_by_axis_microvolt_per_K": {"a": {"600 K": -707, "900 K": -466}, "c": {"600 K": -835, "900 K": -555}}, "undoped_conductivity_over_relaxation_time_1e18_per_ohm_m_s": {"600 K": 0.00025, "900 K": 0.014}, "undoped_conductivity_over_relaxation_time_by_axis_1e18_per_ohm_m_s": {"a": {"600 K": 0.00026, "900 K": 0.014}, "c": {"600 K": 0.00024, "900 K": 0.013}}, "undoped_carriers_of_each_sign_per_cm3": {"600 K": 1600000000000000.0, "900 K": 9.3e+16}, "fermi_level_above_the_conduction_band_bottom_eV": {"300 K": [-0.01, 0.09, 0.38, null], "600 K": [-0.08, 0.07, 0.37, null], "900 K": [-0.17, 0.02, 0.36, null]}, "conductivity_mass_in_electron_masses": {"300 K": [0.17, 0.19, 0.25, null], "600 K": [0.19, 0.2, 0.26, null], "900 K": [0.2, 0.21, 0.27, null]}, "seebeck_mass_in_electron_masses": {"300 K": [0.16, 0.17, 0.21, null], "600 K": [0.17, 0.17, 0.2, null], "900 K": [0.18, 0.18, 0.2, null]}, "highest_power_factor_over_relaxation_time_1e10_W_per_m_K2_s": {"300 K": 1.6, "600 K": 4.4, "900 K": 7.9}, "doping_at_that_power_factor_per_cm3": {"300 K": 6e+18, "600 K": 2e+19, "900 K": 4e+19}, "seebeck_coefficient_at_that_power_factor_microvolt_per_K": {"300 K": -132, "600 K": -132, "900 K": -134}, "gap_of_these_bands_eV": 1.04}, "structure": {"cell": {"a": 3.618, "c": 17.248}, "sites": [["Cd", "1a", 0, 0, 0], ["Cd", "1a", 0, 0, 0.3329], ["Cd", "1a", 0, 0, 0.6662], ["Cd", "1b", "1/3", "2/3", 0.1667], ["Cd", "1b", "1/3", "2/3", 0.4991], ["Cd", "1c", "2/3", "1/3", 0.8329], ["O", "1a", 0, 0, 0.2051], ["O", "1a", 0, 0, 0.5379], ["O", "1a", 0, 0, 0.8716], ["O", "1b", "1/3", "2/3", 0.0389], ["O", "1b", "1/3", "2/3", 0.3713], ["O", "1c", "2/3", "1/3", 0.7051]], "relaxed_in": "r²SCAN", "starting_structure": "a calculated one from the Alexandria database"}, "ground_state": {"method": "r²SCAN", "program": "dft", "energy_above_hull_meV_per_atom": 84, "magnetic_order": "none"}, "notes_on_the_results": {"notes": ["HSE06's levels were calculated at every k-point. A rough fit to them, from r²SCAN's bands, served only to choose the first of those k-points.", "The bands have a gap of 1.04 eV, against a gap of 0.10 eV in r²SCAN with spin–orbit coupling.", "The sums count the calculated bands' states within 1.2 eV of the band edges, with BoltzTraP2's limit on the Fermi function's argument (fd._FD_XMAX) set to 60. For the second set, our script finds the mean squared velocity at each energy in bins of 0.005 meV, on up to eight randomly shifted k-meshes.", "BoltzTraP2 interpolated the bands from 129 k-points that symmetry leaves distinct, and misses further points near the edges by about 3 meV. The crystal's lattice planes lie up to 17.2 Å apart, so each k-point near a band edge was put on a line of 12 across the zone, at right angles to those planes. As a check, the sums were repeated with lines of half as many, and with a Fourier series that is smoother from one line to the next, each time with other random shifts. That changes the given tables of Seebeck coefficients and conductivities by 5% or less, with a coefficient's size taken as at least 86 μV/K and at most 500.", "The undoped values hang on the gap, and the coefficient above all on the assumption that electrons and holes have the same relaxation time. At 600 and 900 K they hold only for a perfect crystal, since a real one's defects can outnumber so few carriers. At 300 K so few carriers cross the gap that they aren't given.", "A null Seebeck coefficient at one doping is where the Fermi level would lie over 0.5 eV beyond the gap, which wasn't calculated.", "The remaining notes are on the crystal's structure and ground state.", "The crystal lies 84 meV per atom above another structure of this formula, a measured one (COD 9006671) in space group Fm-3m."]}, "run_times": {"this_property": ["r²SCAN+SOC single point with band energies, 6 runs (12 atoms, 144 k-points): from 17 s (bands at 4 k-points) to 31 s (bands at 24 k-points) on 16 vCPUs (Intel Xeon), summing to 2.4 min.", "Gaussian-process model of a hybrid's correction to the bands, 4 runs: 1 to 2 s each on 4 vCPUs (AMD EPYC), summing to 6 s.", "HSE06+SOC single point with band energies, 4 runs (12 atoms, 25 k-points, light settings): from 3.7 min (bands at 9 k-points) to 5.7 min (bands at 12 k-points) on 16 vCPUs (Intel Xeon), summing to 20 min.", "HSE06+SOC single point with band energies, 2 runs (12 atoms, 25 k-points, light settings): 13 min (bands at 76 k-points) and 27 min (bands at 73 k-points) on 16 vCPUs (Intel Xeon).", "BoltzTraP2, band interpolation and Boltzmann transport, 3 runs (12 atoms, 32 bands): from 47 s to 66 s (both of those: 129 irreducible k-points) on 4 vCPUs (AMD EPYC), summing to 2.8 min.", "Together these used 17 vCPU-hours."]}}